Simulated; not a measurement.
{"formula": "Pb3ZrF10", "space_group": "Cmcm", "property": "band gap", "method": {"name": "HSE06, without phonons or spin–orbit coupling, but for the values that name the coupling", "program": "dft", "known_error": "In our tests on ten halides of Tl or Pb, HSE06 without spin–orbit coupling missed the measured gap by 0.3 eV on average, either way."}, "notes": ["HSE06's band edges were sought on its k-mesh, at points where the ground state's bands lie at or near their edges, and where its own levels pointed to a narrower gap. So a place that symmetry doesn't fix is usually taken from those bands, and is only rough.", "The change that spin–orbit coupling makes to the gap is from HSE06 made self-consistent with it.", "In our tests on five halides of Tl or Pb, HSE06's gap with the coupling was 0.4 to 1.0 eV narrower than the measured one.", "Coordinates of k are in the reciprocal axes of the conventional cell."], "structure": {"cell": {"a": 10.547, "b": 12.744, "c": 6.013}, "sites": [["Pb", "4c", 0, 0.1115, 0.25], ["Pb", "8g", 0.2151, 0.394, 0.25], ["Zr", "4c", 0, 0.6821, 0.25], ["F", "8e", 0.1363, 0, 0], ["F", "8f", 0, 0.3981, 0.0457], ["F", "8g", 0.167, 0.5899, 0.25], ["F", "16h", 0.121, 0.2256, 0.5394]], "relaxed_in": "r²SCAN", "starting_structure": "a measured one from the Crystallography Open Database"}, "values": {"band_gap_eV": 6.14, "gap_type": "indirect", "valence_top_at": "near k = (0, 0, 0.33)", "conduction_bottom_at": "Γ", "least_direct_gap_eV": 6.26, "least_direct_gap_at": "near k = (0, 0.33, 0)", "band_gap_with_spin_orbit_eV": 5.73, "least_direct_gap_with_spin_orbit_eV": 5.84}, "ground_state": {"method": "r²SCAN", "program": "dft", "energy_above_hull_meV_per_atom": 0, "band_gap_eV": 5.19, "band_gap_with_spin_orbit_eV": 4.79, "magnetic_order": "none"}, "run_times": {"this_property": ["HSE06 single point with band energies, 2 runs (28 atoms): 31 s (12 k-points, bands at 1 k-point) and 40 s (3×3×3 k-mesh, bands at 6 k-points) on 16 vCPUs (AMD EPYC).", "HSE06+SOC single point with band energies (28 atoms, 12 k-points, bands at 1 k-point): 2.4 min on 32 vCPUs (AMD EPYC).", "Together these used 95 vCPU-minutes."]}}